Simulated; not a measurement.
{"formula": "PbSeO4", "space_group": "P2_1/c", "property": "phonon spectrum", "method": {"name": "harmonic phonons by finite displacements in r²SCAN", "program": "The DFT code for the forces and phonopy 4.13 for the interpolation, with our own scripts for the force constants and sums", "known_error": "In our tests of r²SCAN on insulators without moments, the highest optical frequency at Γ, without any longitudinal shift, was typically 1.3% from the measured one (91 crystals) and the entropy at 298 K 1.2% (62), with nine in ten within about 6 and 4%, but one soft polar mode was 30% too low."}, "notes": ["The force constants are from frozen waves at 8 distinct wavevectors, on a superlattice that is at least 13 Å across.", "The LO–TO splitting is from Born charges and ε∞ found by perturbation theory with r²SCAN.", "The optical frequencies at Γ are without the shift of the longitudinal modes.", "The sums over the modes are given whether or not the crystal survives to each temperature, and leave out anharmonicity and thermal expansion.", "An instability between the calculated wavevectors could be missed, as could a weak one to a uniform strain.", "The Debye temperature is that of a Debye spectrum with the same mean frequency, and can lie far from the usual one, which rests on the sound waves.", "The dispersion's lines are in the reciprocal axes of the conventional cell, and run from Γ up to the wave that doubles the primitive cell. A point with * is interpolated, which is least sure for the lowest branches, and can make a real mode imaginary. At ζ = 0 the longitudinal modes have their shift for that direction.", "Wavevectors q are in the reciprocal axes of the conventional cell.", "The vibrations are calculated without spin–orbit coupling, which can shift them with such heavy atoms.", "The remaining notes are on the crystal's structure and ground state.", "The gap in r²SCAN is typically 20 to 30% too narrow, by our tests.", "With spin–orbit coupling a gap in r²SCAN is usually too narrow, so it needn't be nearer the real one than the gap without."], "structure": {"cell": {"a": 6.972, "b": 7.429, "c": 8.79, "beta": 127.31}, "sites": [["Pb", "4e", 0.1887, 0.1474, 0.285], ["Se", "4e", 0.3147, 0.6639, 0.1957], ["O", "4e", 0.136, 0.6582, 0.6193], ["O", "4e", 0.1883, 0.5039, 0.2359], ["O", "4e", 0.3462, 0.609, 0.0285], ["O", "4e", 0.4063, 0.207, 0.1178]], "relaxed_in": "r²SCAN", "starting_structure": "a measured one from the Crystallography Open Database"}, "values": {"has_imaginary_modes": false, "highest_frequency_cm-1": 921, "optical_frequencies_at_gamma_cm-1": [46, 49, 49, 51, 58, 59, 60, 62, 66, 74, 77, 79, 85, 88, 93, 97, 100, 102, 107, 109, 112, 113, 125, 132, 136, 138, 149, 157, 158, 173, 182, 184, 193, 298, 298, 305, 318, 348, 353, 366, 373, 377, 379, 385, 394, 403, 404, 407, 414, 417, 422, 429, 430, 799, 804, 804, 818, 822, 824, 824, 840, 842, 842, 843, 844, 854, 859, 865, 870], "highest_longitudinal_frequency_at_gamma_cm-1": 921, "frequencies_at_zone_boundary_cm-1": {"q = (0, 0, 1/2)": [32, 32, 40, 40, 48, 48, 50, 50, 60, 60, 69, 69, 81, 81, 86, 86, 100, 100, 103, 103, 104, 104, 120, 120, 127, 127, 136, 136, 147, 147, 155, 155, 169, 169, 189, 189, 295, 295, 314, 314, 352, 352, 366, 366, 381, 381, 392, 392, 408, 408, 415, 415, 425, 425, 428, 428, 804, 804, 814, 814, 827, 827, 828, 828, 844, 844, 853, 853, 853, 853, 887, 887], "q = (0, 1/2, 1/2)": [33, 33, 45, 45, 46, 46, 52, 52, 66, 66, 76, 76, 78, 78, 84, 84, 102, 102, 107, 107, 117, 117, 121, 121, 121, 121, 133, 133, 145, 145, 158, 158, 177, 177, 182, 182, 304, 304, 305, 305, 360, 360, 363, 363, 386, 386, 387, 387, 407, 407, 409, 409, 426, 426, 428, 428, 800, 800, 813, 813, 826, 826, 830, 830, 842, 842, 853, 853, 876, 876, 878, 878], "q = (0, 1/2, 0)": [34, 34, 40, 40, 51, 51, 58, 58, 61, 61, 68, 68, 77, 77, 80, 80, 94, 94, 100, 100, 109, 109, 117, 117, 134, 134, 134, 134, 146, 146, 154, 154, 182, 182, 190, 190, 292, 292, 317, 317, 357, 357, 369, 369, 387, 387, 390, 390, 403, 403, 409, 409, 420, 420, 431, 431, 801, 801, 816, 816, 826, 826, 833, 833, 844, 844, 851, 851, 857, 857, 889, 889], "q = (1/2, 0, 0)": [35, 41, 42, 43, 47, 52, 54, 60, 69, 71, 72, 82, 82, 83, 87, 91, 93, 104, 107, 110, 112, 115, 119, 125, 137, 139, 142, 144, 154, 159, 160, 162, 181, 181, 189, 193, 294, 296, 307, 316, 340, 340, 343, 345, 373, 374, 388, 396, 396, 402, 405, 407, 446, 447, 449, 457, 795, 804, 807, 821, 821, 827, 827, 827, 843, 845, 845, 847, 863, 867, 882, 920], "q = (1/2, 0, 1/2)": [39, 39, 41, 41, 51, 51, 57, 57, 68, 68, 77, 77, 81, 81, 91, 91, 96, 96, 98, 98, 102, 102, 119, 119, 140, 140, 146, 146, 154, 154, 158, 158, 184, 184, 199, 199, 296, 296, 312, 312, 342, 342, 344, 344, 374, 374, 392, 392, 398, 398, 406, 406, 447, 447, 457, 457, 803, 803, 820, 820, 824, 824, 829, 829, 841, 841, 844, 844, 860, 860, 899, 899], "q = (1/2, 1/2, 0)": [41, 41, 47, 47, 54, 54, 56, 56, 74, 74, 75, 75, 90, 90, 95, 95, 96, 96, 110, 110, 118, 118, 128, 128, 140, 140, 147, 147, 155, 155, 163, 163, 169, 169, 197, 197, 300, 300, 306, 306, 340, 340, 344, 344, 382, 382, 389, 389, 397, 397, 402, 402, 445, 445, 452, 452, 797, 797, 818, 818, 824, 824, 830, 830, 841, 841, 855, 855, 867, 867, 899, 899], "q = (1/2, 1/2, 1/2)": [42, 42, 48, 48, 52, 52, 55, 55, 72, 72, 79, 79, 83, 83, 88, 88, 97, 97, 101, 101, 119, 119, 124, 124, 131, 131, 149, 149, 152, 152, 156, 156, 187, 187, 199, 199, 294, 294, 312, 312, 342, 342, 343, 343, 387, 387, 390, 390, 392, 392, 404, 404, 448, 448, 452, 452, 801, 801, 815, 815, 827, 827, 829, 829, 843, 843, 847, 847, 866, 866, 897, 897]}, "dispersion_cm-1": {"(ζ, 0, 0)": {"ζ = 0": [0, 0, 0, 46, 49, 49, 51, 59, 59, 60, 62, 66, 76, 77, 79, 85, 88, 97, 100, 100, 107, 109, 112, 112, 125, 132, 136, 138, 144, 157, 158, 168, 173, 184, 190, 193, 298, 298, 305, 318, 348, 353, 367, 373, 377, 379, 391, 394, 403, 404, 410, 414, 422, 429, 430, 458, 800, 804, 804, 821, 822, 824, 824, 840, 842, 843, 843, 844, 854, 859, 870, 920], "ζ = 1/4*": [24, 27, 42, 43, 46, 52, 53, 56, 59, 61, 73, 75, 81, 84, 88, 88, 92, 96, 102, 105, 108, 112, 114, 118, 133, 134, 139, 145, 146, 159, 162, 162, 171, 185, 188, 195, 295, 296, 308, 317, 345, 349, 352, 357, 373, 375, 392, 394, 398, 403, 405, 410, 439, 439, 441, 458, 796, 805, 805, 821, 823, 825, 826, 832, 842, 843, 845, 848, 861, 862, 876, 920], "ζ = 1/2": [35, 41, 42, 43, 47, 52, 54, 60, 69, 71, 72, 82, 82, 83, 87, 91, 93, 104, 107, 110, 112, 115, 119, 125, 137, 139, 142, 144, 154, 159, 160, 162, 181, 181, 189, 193, 294, 296, 307, 316, 340, 340, 343, 345, 373, 374, 388, 396, 396, 402, 405, 407, 446, 447, 449, 457, 795, 804, 807, 821, 821, 827, 827, 827, 843, 845, 845, 847, 863, 867, 882, 920]}, "(0, ζ, 0)": {"ζ = 0": [0, 0, 0, 46, 49, 49, 52, 58, 59, 60, 62, 66, 74, 77, 85, 88, 93, 97, 100, 102, 106, 109, 112, 113, 125, 132, 136, 138, 145, 149, 158, 166, 174, 183, 184, 193, 298, 298, 305, 318, 348, 362, 366, 373, 377, 385, 394, 395, 404, 407, 407, 414, 417, 422, 430, 430, 799, 804, 815, 818, 824, 824, 836, 840, 842, 843, 844, 854, 858, 859, 865, 901], "ζ = 1/4*": [16, 22, 42, 45, 48, 50, 53, 57, 59, 61, 63, 69, 72, 82, 84, 84, 93, 96, 97, 99, 105, 106, 114, 126, 128, 132, 136, 138, 141, 150, 153, 163, 177, 184, 185, 193, 294, 295, 311, 318, 350, 363, 365, 373, 380, 385, 391, 398, 400, 406, 408, 412, 419, 421, 430, 430, 799, 804, 814, 819, 824, 826, 834, 835, 843, 844, 847, 855, 856, 858, 874, 898], "ζ = 1/2": [34, 34, 40, 40, 51, 51, 58, 58, 61, 61, 68, 68, 77, 77, 80, 80, 94, 94, 100, 100, 109, 109, 117, 117, 134, 134, 134, 134, 146, 146, 154, 154, 182, 182, 190, 190, 292, 292, 317, 317, 357, 357, 369, 369, 387, 387, 390, 390, 403, 403, 409, 409, 420, 420, 431, 431, 801, 801, 816, 816, 826, 826, 833, 833, 844, 844, 851, 851, 857, 857, 889, 889]}, "(0, 0, ζ)": {"ζ = 0": [0, 0, 0, 46, 49, 49, 51, 59, 60, 61, 62, 66, 77, 79, 85, 88, 92, 97, 100, 102, 107, 109, 112, 112, 125, 132, 136, 138, 140, 157, 158, 159, 173, 184, 188, 193, 298, 298, 305, 318, 348, 353, 366, 373, 377, 379, 394, 403, 404, 407, 414, 417, 422, 425, 429, 430, 804, 804, 810, 822, 824, 824, 825, 840, 842, 843, 844, 853, 854, 859, 870, 895], "ζ = 1/4*": [16, 22, 39, 43, 47, 48, 49, 54, 56, 60, 67, 72, 79, 80, 83, 89, 95, 97, 101, 102, 106, 109, 112, 121, 123, 131, 135, 138, 140, 155, 156, 161, 165, 182, 189, 190, 294, 300, 305, 319, 350, 353, 365, 370, 379, 381, 390, 399, 406, 408, 413, 418, 421, 426, 428, 429, 804, 804, 809, 821, 825, 825, 827, 832, 843, 844, 848, 852, 855, 856, 877, 894], "ζ = 1/2": [32, 32, 40, 40, 48, 48, 50, 50, 60, 60, 69, 69, 81, 81, 86, 86, 100, 100, 103, 103, 104, 104, 120, 120, 127, 127, 136, 136, 147, 147, 155, 155, 169, 169, 189, 189, 295, 295, 314, 314, 352, 352, 366, 366, 381, 381, 392, 392, 408, 408, 415, 415, 425, 425, 428, 428, 804, 804, 814, 814, 827, 827, 828, 828, 844, 844, 853, 853, 853, 853, 887, 887]}}, "density_of_states": {"bin_width_cm-1": 50, "percent_of_modes": [7, 18, 15, 10, 0, 2, 6, 9, 9, 1, 0, 0, 0, 0, 0, 1, 14, 6, 1]}, "mean_frequency_cm-1": 343, "mean_frequency_by_element_cm-1": {"Pb": 66, "Se": 328, "O": 417}, "debye_temperature_of_the_mean_frequency_K": 659, "widest_gap_cm-1": 329, "branch_groups": [{"branches": 36, "range_cm-1": [0, 202], "kinetic_energy_percent": {"O": 48, "Pb": 33, "Se": 19}}, {"branches": 4, "range_cm-1": [292, 319], "kinetic_energy_percent": {"O": 98}}, {"branches": 16, "range_cm-1": [339, 466], "kinetic_energy_percent": {"O": 84, "Se": 16}}, {"branches": 16, "range_cm-1": [795, 921], "kinetic_energy_percent": {"O": 84, "Se": 16}}], "zero_point_energy_meV_per_atom": 63.9, "vibrational_free_energy_meV_per_atom": {"50 K": 63, "100 K": 59, "200 K": 43, "298 K": 20, "600 K": -90, "1000 K": -289}, "vibrational_entropy_J_per_K_mol_atoms": {"50 K": 4.2, "100 K": 10.3, "200 K": 19.8, "298 K": 26.8, "600 K": 41.6, "1000 K": 53.7}, "isochoric_heat_capacity_J_per_K_mol_atoms": {"50 K": 6.6, "100 K": 11.2, "200 K": 16.2, "298 K": 19.1, "600 K": 22.9, "1000 K": 24.1}, "isochoric_specific_heat_at_298_K_J_per_g_K": 0.327, "mean_on_site_force_constant_N_per_m": {"Pb": 72, "Se": 904, "O": 241}, "rms_displacement_along_one_axis_at_298_K_Å": {"Pb": 0.116, "Se": 0.094, "O": 0.135}, "rms_displacement_along_one_axis_at_0_K_Å": {"Pb": 0.038, "Se": 0.039, "O": 0.069}, "rms_displacement_by_axis_at_298_K_Å": {"Pb": {"a": 0.115, "b": 0.114, "c": 0.12}, "Se": {"a": 0.093, "b": 0.092, "c": 0.092}, "O": {"a": 0.131, "b": 0.137, "c": 0.131}}}, "measured": ["Measured: heat capacity 104 J/(mol K) (298.15 K).", "Measured: heat capacity 104 J/(mol K), or 17.33 J/(K·mol of atoms) (298.15 K).", "Measured: standard entropy 167.7 J/(mol K) (298.15 K, derived from selected Gibbs energy and enthalpy, solubility and reaction enthalpy).", "Measured: standard entropy 40.1 cal/(mol K) (298 K).", "Measured: standard entropy 167.8 J/(mol K) (298 K)."], "ground_state": {"method": "r²SCAN", "program": "dft", "energy_above_hull_meV_per_atom": 0, "magnetic_order": "none"}, "notes_on_the_results": {"notes": ["The zone's boundary is listed only where a wave doubles the cell. The softest mode there has 65% of its kinetic energy on Pb, 19% on O and 16% on Se, and moves the atoms mostly along a. O moves furthest."]}, "run_times": {"this_property": ["r²SCAN single point, 37 runs (24 atoms, 32 k-points): 24 to 36 s each on 4 vCPUs (AMD EPYC), summing to 20 min.", "r²SCAN single point, 126 runs (48 atoms, 16 k-points): 10 to 29 s each on 16 vCPUs, summing to 38 min.", "r²SCAN DFPT permittivity and Born charges with their ground state (24 atoms, 30 k-points, further k-points of its own for the field's response): 22 s on 16 vCPUs (AMD EPYC).", "phonopy, phonon spectrum and thermal properties from given force constants (24 atoms): 8 s on 4 vCPUs (AMD EPYC).", "phonopy, phonon density of states from given force constants (24 atoms): 4 s on 4 vCPUs (AMD EPYC).", "phonopy, phonon dispersion from given force constants (24 atoms): 2 s on 4 vCPUs (AMD EPYC).", "Together these used 12 vCPU-hours."]}}